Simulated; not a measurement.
{"formula": "La4Ni3Si", "space_group": "Pmm2", "property": "plasma frequency and Fermi velocity", "method": {"name": "r²SCAN", "program": "The DFT code and BoltzTraP2 26.3.1", "known_error": "In our tests on 28 metals, its plasma frequencies missed the measured ones by 13% in the median and were mostly too high, most of all in the magnets Fe and FeSn, at 1.7 and 2.6 times the measured."}, "notes": ["BoltzTraP2 interpolated the bands from 1320 irreducible k-points. The sums over the Fermi surface are at 300 K, without spin–orbit coupling. The plasma frequency is Drude's, unscreened. All electrons are taken to have one mean free path λ, which isn't calculated. Correlations that make electrons heavier are left out."], "structure": {"cell": {"a": 4.443, "b": 4.346, "c": 9.65}, "sites": [["La", "1a", 0, 0, 0], ["La", "1b", 0, 0.5, 0.3129], ["La", "1c", 0.5, 0, 0.4855], ["La", "1d", 0.5, 0.5, 0.7787], ["Ni", "1a", 0, 0, 0.691], ["Ni", "1b", 0, 0.5, 0.591], ["Ni", "1c", 0.5, 0, 0.2007], ["Si", "1d", 0.5, 0.5, 0.0992]], "relaxed_in": "r²SCAN", "starting_structure": "a calculated one from the Alexandria database"}, "values": {"plasma_frequency_eV": 2.48, "rms_fermi_velocity_1e5_m_per_s": 2.65, "resistivity_times_mean_free_path_1e-16_ohm_m2": 23.4, "lowest_plasma_frequency_eV": 2.13, "highest_plasma_frequency_eV": 3.03, "resistivity_times_mean_free_path_along_best_axis_1e-16_ohm_m2": 16.4, "resistivity_times_mean_free_path_along_worst_axis_1e-16_ohm_m2": 30.3}, "ground_state": {"method": "r²SCAN", "program": "dft", "energy_above_hull_meV_per_atom": 34, "magnetic_order": "none"}, "notes_on_the_results": {"notes": ["The plasma frequency is 3.03 eV along b, 2.17 along c and 2.13 along a, with a root mean square of 2.48. On their own k-mesh, these sums have 0.78 states per eV and atom at the Fermi level.", "The resistivity times λ is 16.4 × 10⁻¹⁶ Ω m² along b, 28.8 along c and 30.3 along a, with a harmonic mean of 23.4."]}, "run_times": {"this_property": ["r²SCAN single point with band energies (8 atoms, 252 k-points, bands at 82 k-points): 47 s on 4 vCPUs (AMD EPYC).", "r²SCAN single point with band energies, 6 runs (8 atoms, 252 k-points): from 15 s (bands at 198 k-points) to 55 s (bands at 1,320 k-points) on 16 vCPUs (AMD EPYC), summing to 2.7 min.", "BoltzTraP2, band interpolation and Boltzmann transport, 4 runs (8 atoms): from 3 s (5 bands, 82 irreducible k-points) to 10 s (6 bands, 1,320 irreducible k-points) on 4 vCPUs (AMD EPYC), summing to 19 s.", "Together these used 47 vCPU-minutes."]}}